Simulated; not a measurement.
{"formula": "Cu3Ge", "space_group": "Pmmn", "property": "surface energy and work function", "of": {"face": "(0 0 1)", "termination": "CuGe, with 2 Cu at 0.75 Å beneath it as cut"}, "method": {"name": "r²SCAN on a slab", "program": "dft", "known_error": "In our r²SCAN tests, work functions were 0.2 eV too low on average and up to 0.7 (37 faces of 16 crystals), and five elements' mean surface energies within 21% of measurement; compounds' are untested."}, "notes": ["The surface stress is rough: in our test on one face of a metal, it went from 0.8 to 1.9 N/m with the mesh and the thickness.", "The cut breaks 36.6 Cu–Ge (2.59 to 2.66 Å) and 18.3 Cu–Cu (2.61 Å) bonds per nm², for the two new faces together.", "The slab is bare and stoichiometric. A learned potential (PET-OMat) chose its cut and starting positions, from which r²SCAN relaxed it. A reconstruction may have been missed, and no other thickness was tried."], "structure": {"origin_choice": 2, "cell": {"a": 4.166, "b": 5.251, "c": 4.522}, "sites": [["Cu", "2a", 0.25, 0.25, 0.1644], ["Cu", "4e", 0.25, 0.0013, 0.6639], ["Ge", "2b", 0.25, 0.75, 0.1757]], "relaxed_in": "r²SCAN", "starting_structure": "a calculated one from the Materials Project", "slab": {"atoms": 24, "thickness_A": 13.6, "surface_cell": {"a": 4.17, "b": 5.25, "gamma": 90.0}}}, "values": {"surface_energy_J_per_m2": 1.04, "work_function_eV": 4.62, "tensile_surface_stress_averaged_over_directions_N_per_m": 2.0, "outer_atoms_move_out_from_slab_middle_A": {"Ge": -0.03, "Cu": -0.17}}, "measured": ["Measured on Cu3Ge (ε1, orthorhombic, Pmmn): work function 4.47 eV (film, epitaxial on c-plane sapphire, average, calibrated against HOPG, KPFM).", "Measured on Cu3Ge (Pmmn): work function 4.47 eV (epitaxial film on sapphire, average value, Kelvin probe force microscopy)."], "ground_state": {"method": "r²SCAN", "program": "dft", "energy_above_hull_meV_per_atom": 15, "magnetic_order": "none"}, "run_times": {"this_property": ["The learned potential PET-OMat, first guess at the structure, which DFT may not use (8 atoms): 11 s on 4 vCPUs (AMD EPYC).", "The learned potential PET-OMat, screening and relaxations of candidate slabs, 3 runs (at most 112 atoms): from 14 s (1 face) to 69 s (12 faces) on 16 vCPUs (AMD EPYC), summing to 1.8 min.", "r²SCAN relaxation in a fixed cell, 5 runs (cell with vacuum, 4 steps): from 1.8 min (24 atoms, 56 k-points) to 26 min (48 atoms, 36 k-points) on 16 vCPUs, summing to 49 min.", "r²SCAN single point, 9 runs: from 17 s (8 atoms, 2,112 k-points) to 13 min (48 atoms, 78 k-points, cell with vacuum) on 16 vCPUs, summing to 24 min.", "Together these used 20 vCPU-hours.", "These runs were for 5 cuts of its faces together."]}}